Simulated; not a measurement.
{"material": "ZrO2 with C on 1.56% of the anion sites and compensating vacancies on 1.56% of the O sites, stress-free", "series": ["Fluorite oxides with 1 C on anion sites and 1 anion vacancy, in a cell of 32 formula units, stress-free: the host changes", "ZrO2 with n C on anion sites and n anion vacancies, in a cell of 32 formula units, stress-free: the number n changes"], "method": "Plane-wave PAW DFT in our DFT code, with static nuclei, in a neutral periodic cell of 32 formula units, Zr32CO62. Structures were searched with the learned potential PET-MAD, which also proposed the steps, and relaxed on r²SCAN+rVV10's forces at the k-point (¼, ¼, ¼). Values in r²SCAN, PBEsol and LDA are each relaxed again in that functional, on its own lattice, and HSE06's are single points on the r²SCAN+rVV10 structures. Energies, gaps and charges are taken on four k-points that include Γ, after a search for lower electronic states, which also tries spin in the main method, and in the others if the gap is narrow. A gap is between the last filled and the first empty level there, a defect's included. The smooth cutoff is centred at 570 eV, or 510 eV in HSE06. The cell's edges are free and its angles held, but for the monoclinic phase's own. The polar phase's long axis is a, its polar and spacer layers alternate along b, and its polar axis is c. Space groups are those of the pure oxides. Each phase was tested for a plateau by relaxing its atoms further, towards 0.001 eV/Å, and then its cell if they moved, and any fall of over 0.5 meV per formula unit was kept. Coordinations are Hoppe's effective ones, with their weighted bond lengths. PET-MAD tried each compensating vacancy or guest anion on each site in turn, separately in each stress-free phase. The search for the tetragonal phase leans against forms in which Hf and Zr lose their eighth bond, and of two searches for a sevenfold phase, one that keeps it whole is preferred to one that half collapses. Two cells' levels are lined up by the mean electrostatic potential at their O atoms. There is no vibrational, surface or interface energy.", "known_errors": ["The checks against measurements give mean differences, for r²SCAN+rVV10 unless another method is named. Our marks were set beforehand. A value's is in brackets, and changes between compositions or stresses have to be within 50% of their size, with 80% going the right way.", "The polar phase's lattice constants, against measured ones of HfO2 with Ce, Y or Zr and of ZrO2: 0.6% off on 16 values (mark 1%). This met our marks.", "The HSE06 gap, against a film of Hf0.5Zr0.5O2: 6% too high on 1 value (mark 10%). This met our marks.", "The tetragonal phase's energy over the monoclinic's at 0 K, against the heats of that change in hot HfO2 and ZrO2: 28% too high on 2 values (mark 30%); the change is 98% off. This missed our marks.", "Whether the dopants with which one lab found a high remanent polarisation (Y, La, Sr, Ba, Nd, Sm and Er) favour polar over monoclinic HfO2, at 6.25%, more than those with a low one (Al, Ga, In, Mg, Co and Ni): 42 of 42 pairs go the right way. This met our marks. The order within either group wasn't tested.", "Which way HfO2's phases move with more Y, Sr, Ba, Mg or Ce, against experiment: 5 of 6 go the right way. This met our marks. The wrong one is Mg's.", "Other dopants weren't checked, nor the effects of vacancies or strain.", "VASP's r²SCAN+rVV10 differs by 6% on 23 energies (of 36 meV per formula unit on average).", "In undoped crystals, on 33 energies (of 47 meV per formula unit on average), the differences from the RPA are 6% for r²SCAN+rVV10, 33% for r²SCAN, 13% for PBEsol, 35% for LDA and 50% for HSE06.", "A doped cell's stress-free phases are searched twice, the second time harder. So a lower form may remain.", "Another quasi-random arrangement of the dopants changed 84 energies between phases by 24% on average, and 28 meV per formula unit at most."], "energy_over_the_polar_phase_meV_per_formula_unit": {"monoclinic (P2₁/c)": {"r²SCAN+rVV10": -43.6, "r²SCAN": -60.0, "PBEsol": -61.7, "LDA": -47.9, "HSE06": -73.0, "methods_agree_on_the_sign": "yes"}, "antipolar orthorhombic (Pbca)": {"r²SCAN+rVV10": -9.2, "r²SCAN": -6.5, "PBEsol": -8.9, "LDA": -9.3, "HSE06": -3.8, "methods_agree_on_the_sign": "yes"}, "tetragonal (P4₂/nmc)": {"r²SCAN+rVV10": 2.4, "r²SCAN": 7.8, "PBEsol": 2.3, "LDA": -14.8, "HSE06": 9.4, "methods_agree_on_the_sign": "no"}}, "lowest_of_these": {"r²SCAN+rVV10": "monoclinic", "r²SCAN": "monoclinic", "PBEsol": "monoclinic", "LDA": "monoclinic", "HSE06": "monoclinic"}, "changes": {"from": "ZrO2, stress-free", "the monoclinic (P2₁/c) phase's energy over the polar phase's, in meV per formula unit": {"r²SCAN+rVV10": -9.4, "r²SCAN": -9.6, "PBEsol": -9.0, "LDA": -8.4, "HSE06": -10.3, "methods_agree_on_the_sign": "yes"}, "the antipolar orthorhombic (Pbca) phase's energy over the polar phase's, in meV per formula unit": {"r²SCAN+rVV10": 4.6, "r²SCAN": 3.5, "PBEsol": 2.3, "LDA": 3.9, "HSE06": 3.6, "methods_agree_on_the_sign": "yes"}, "the tetragonal (P4₂/nmc) phase's energy over the polar phase's, in meV per formula unit": {"r²SCAN+rVV10": -24.4, "r²SCAN": -22.6, "PBEsol": -23.7, "LDA": -24.9, "HSE06": -22.3, "methods_agree_on_the_sign": "yes"}, "the polar phase's gap, in eV": {"r²SCAN+rVV10": -1.55, "r²SCAN": -1.51, "PBEsol": -1.36, "LDA": -1.43, "HSE06": -1.87, "methods_agree_on_the_sign": "yes"}, "the polar phase's last filled and first empty levels, in eV": {"HSE06": [1.54, -0.33]}}, "phases": {"polar orthorhombic (Pca2₁)": {"search": "PET-MAD relaxed 171 starts, of which 171 kept this phase, and r²SCAN+rVV10 refined 14.", "r²SCAN+rVV10": {"a_b_c_A": [5.248, 5.083, 5.105], "volume_per_cation_site_A3": 34.05, "by_element": {"Zr": {"coordination": 6.6, "bond_A": 2.147, "bader_charge_e": 2.67}, "O": {"coordination": 3.4, "bond_A": 2.145, "bader_charge_e": -1.35}, "C": {"coordination": 3.9, "bond_A": 2.198, "bader_charge_e": -1.96}}, "mean_anion_shifts_from_fluorite_A": {"tetragonal_along_a": 0.33, "polar_along_c": 0.247, "antipolar_along_c": 0.236}, "rms_shift_from_the_pure_phase_A": 0.14}, "r²SCAN": {"a_b_c_A": [5.264, 5.093, 5.118]}, "PBEsol": {"a_b_c_A": [5.234, 5.071, 5.092]}, "LDA": {"a_b_c_A": [5.188, 5.037, 5.054]}, "gap_eV": {"r²SCAN+rVV10": 2.85, "r²SCAN": 2.89, "PBEsol": 2.51, "LDA": 2.47, "HSE06": 3.65}, "lowest_sites_found": [{"what": "C", "bonded_sites": ["Zr", "Zr", "Zr"], "nearest_vacancy_A": 2.7}, {"what": "anion vacancy", "bonded_sites": ["Zr", "Zr", "Zr"]}]}, "monoclinic (P2₁/c)": {"search": "PET-MAD relaxed 171 starts, of which 171 kept this phase, and r²SCAN+rVV10 refined 4.", "r²SCAN+rVV10": {"a_b_c_A": [5.318, 5.145, 5.223], "angles_deg": [90.0, 90.0, 99.4], "volume_per_cation_site_A3": 35.25, "by_element": {"Zr": {"coordination": 6.6, "bond_A": 2.143, "bader_charge_e": 2.66}, "O": {"coordination": 3.4, "bond_A": 2.143, "bader_charge_e": -1.34}, "C": {"coordination": 3.9, "bond_A": 2.159, "bader_charge_e": -1.91}}}, "r²SCAN": {"a_b_c_A": [5.343, 5.164, 5.224], "angles_deg": [90.0, 90.0, 99.5]}, "PBEsol": {"a_b_c_A": [5.31, 5.14, 5.208], "angles_deg": [90.0, 90.0, 99.8]}, "LDA": {"a_b_c_A": [5.262, 5.1, 5.175], "angles_deg": [90.0, 90.0, 99.7]}, "gap_eV": {"r²SCAN+rVV10": 2.75, "r²SCAN": 2.77, "PBEsol": 2.44, "LDA": 2.39, "HSE06": 3.54}, "last_filled_and_first_empty_levels'_shifts_from_the_polar_phase_eV": {"HSE06": [-0.05, -0.15]}, "lowest_sites_found": [{"what": "anion vacancy", "bonded_sites": ["Zr", "Zr", "Zr"]}, {"what": "C", "bonded_sites": ["Zr", "Zr", "Zr", "Zr"], "nearest_vacancy_A": 2.5}]}, "antipolar orthorhombic (Pbca)": {"search": "PET-MAD relaxed 171 starts, of which 171 kept this phase, and r²SCAN+rVV10 refined 16.", "r²SCAN+rVV10": {"a_b_c_A": [5.262, 5.039, 5.107], "volume_per_cation_site_A3": 33.86, "by_element": {"Zr": {"coordination": 6.7, "bond_A": 2.15, "bader_charge_e": 2.67}, "O": {"coordination": 3.4, "bond_A": 2.148, "bader_charge_e": -1.35}, "C": {"coordination": 3.9, "bond_A": 2.152, "bader_charge_e": -1.88}}}, "r²SCAN": {"a_b_c_A": [5.271, 5.053, 5.121]}, "PBEsol": {"a_b_c_A": [5.249, 5.029, 5.094]}, "LDA": {"a_b_c_A": [5.211, 4.994, 5.054]}, "gap_eV": {"r²SCAN+rVV10": 2.54, "r²SCAN": 2.6, "PBEsol": 2.24, "LDA": 2.18, "HSE06": 3.31}, "last_filled_and_first_empty_levels'_shifts_from_the_polar_phase_eV": {"HSE06": [0.1, -0.24]}, "lowest_sites_found": [{"what": "anion vacancy", "bonded_sites": ["Zr", "Zr", "Zr"]}, {"what": "C", "bonded_sites": ["Zr", "Zr", "Zr", "Zr"], "nearest_vacancy_A": 2.5}]}, "tetragonal (P4₂/nmc)": {"search": "PET-MAD relaxed 171 starts, of which 171 kept this phase, and r²SCAN+rVV10 refined 6.", "r²SCAN+rVV10": {"a_b_c_A": [5.178, 5.092, 5.092], "volume_per_cation_site_A3": 33.56, "by_element": {"Zr": {"coordination": 6.7, "bond_A": 2.16, "bader_charge_e": 2.68}, "O": {"coordination": 3.4, "bond_A": 2.16, "bader_charge_e": -1.35}, "C": {"coordination": 4.0, "bond_A": 2.161, "bader_charge_e": -1.91}}, "rms_shift_from_the_pure_phase_A": 0.1, "share_of_Hf_and_Zr_with_eight_bonds_of_those_that_vacancies_allow": 1}, "r²SCAN": {"a_b_c_A": [5.203, 5.103, 5.103]}, "PBEsol": {"a_b_c_A": [5.157, 5.079, 5.079]}, "LDA": {"a_b_c_A": [5.094, 5.04, 5.04]}, "gap_eV": {"r²SCAN+rVV10": 2.99, "r²SCAN": 3.03, "PBEsol": 2.56, "LDA": 2.46, "HSE06": 3.85}, "last_filled_and_first_empty_levels'_shifts_from_the_polar_phase_eV": {"HSE06": [0.12, 0.32]}, "lowest_sites_found": [{"what": "C", "bonded_sites": ["Zr", "Zr", "Zr", "Zr"], "nearest_vacancy_A": 2.6}, {"what": "anion vacancy", "bonded_sites": ["Zr", "Zr", "Zr", "Zr"]}]}, "non-polar orthorhombic (Pbcn)": {"search": "PET-MAD relaxed 395 starts, of which 17 kept this phase, and r²SCAN+rVV10 refined 3.", "not_found": "In r²SCAN+rVV10 it relaxed to a structure nearer to the tetragonal phase. It ended 0.12 Å rms from the pure tetragonal phase, with 0 atoms over 0.7 Å from its sites, and 5% of the way to the antipolar phase. That end lies at +28.1 meV per formula unit from the polar phase."}}, "r²SCAN+rVV10_structure_of_the_polar_phase": {"cell_A": [[10.497, 0.0, 0.0], [0.0, 10.165, 0.0], [0.0, 0.0, 10.21]], "fractional_positions": {"Zr": "0.0129 0.0117 0.9957; 0.0151 0.0083 0.5001; 0.9844 0.2430 0.2462; 0.9848 0.2426 0.7488; 0.0161 0.5081 0.9988; 0.0200 0.5094 0.4999; 0.9899 0.7446 0.2512; 0.9850 0.7413 0.7521; 0.2297 0.0094 0.2462; 0.2337 0.0099 0.7506; 0.2786 0.2528 0.0046; 0.2617 0.2417 0.4959; 0.2462 0.5070 0.2436; 0.2380 0.5018 0.7511; 0.2625 0.7479 0.0020; 0.2643 0.7420 0.5010; 0.5137 0.0090 0.9967; 0.5164 0.0044 0.5026; 0.4800 0.2258 0.2558; 0.4826 0.2399 0.7397; 0.4928 0.5033 0.9996; 0.5141 0.5054 0.4981; 0.4879 0.7452 0.2541; 0.4838 0.7411 0.7507; 0.7362 0.0077 0.2499; 0.7352 0.0078 0.7511; 0.7612 0.2433 0.9964; 0.7640 0.2419 0.4983; 0.7506 0.5144 0.2581; 0.7315 0.5073 0.7543; 0.7611 0.7389 0.0027; 0.7658 0.7430 0.5041", "O": "0.1338 0.1480 0.1216; 0.1115 0.1442 0.3726; 0.1344 0.1415 0.6229; 0.1095 0.1400 0.8696; 0.0770 0.4041 0.1721; 0.1826 0.4070 0.4181; 0.0692 0.4053 0.6714; 0.1735 0.4043 0.9206; 0.1382 0.6428 0.1261; 0.1173 0.6470 0.3782; 0.1380 0.6397 0.6278; 0.1127 0.6435 0.8771; 0.0640 0.9111 0.1753; 0.1819 0.9097 0.4280; 0.0668 0.9069 0.6778; 0.1799 0.9120 0.9285; 0.3797 0.1007 0.1262; 0.3639 0.1036 0.3735; 0.3828 0.1030 0.6233; 0.3662 0.1121 0.8753; 0.4330 0.3340 0.4327; 0.3150 0.3410 0.6639; 0.4168 0.3587 0.8873; 0.3897 0.6310 0.1223; 0.3684 0.6054 0.3758; 0.3870 0.6052 0.6269; 0.3594 0.6120 0.8776; 0.3154 0.8458 0.1833; 0.4333 0.8391 0.4310; 0.3160 0.8413 0.6785; 0.4291 0.8471 0.9246; 0.6307 0.1485 0.1280; 0.6190 0.1356 0.3797; 0.6360 0.1401 0.6250; 0.6124 0.1444 0.8740; 0.6717 0.3982 0.4053; 0.5724 0.4039 0.6674; 0.6667 0.4059 0.9329; 0.6346 0.6145 0.1298; 0.6200 0.6424 0.3782; 0.6361 0.6399 0.6274; 0.6118 0.6470 0.8783; 0.5695 0.9066 0.1741; 0.6823 0.9048 0.4264; 0.5685 0.9066 0.6782; 0.6819 0.9094 0.9303; 0.8815 0.1080 0.1248; 0.8651 0.1088 0.3750; 0.8844 0.1082 0.6248; 0.8624 0.1082 0.8748; 0.8114 0.3458 0.1722; 0.9266 0.3488 0.4199; 0.8159 0.3438 0.6741; 0.9244 0.3454 0.9234; 0.8912 0.6091 0.1289; 0.8703 0.6103 0.3801; 0.8868 0.6065 0.6284; 0.8612 0.6062 0.8795; 0.8134 0.8362 0.1821; 0.9320 0.8433 0.4282; 0.8171 0.8419 0.6791; 0.9283 0.8413 0.9294", "C": "0.3821 0.3738 0.1481"}}, "run_times": ["one phase's search with PET-MAD, and its r²SCAN+rVV10 relaxations in our DFT code, 10 runs (95 atoms): 598 to 5,408 s each on 8 vCPUs (AMD EPYC, AMD EPYC 9755, Intel Xeon).", "tighter r²SCAN+rVV10 relaxations of the phases in our DFT code, 4 runs (95 atoms): 56 to 131 s each on 8 vCPUs (AMD EPYC 9755).", "r²SCAN+rVV10 single points in our DFT code, with a search for lower electronic states and Bader charges (95 atoms): 2,047 s on 8 vCPUs (Intel Xeon 6975P-C).", "the phases, bands and saddle relaxed again in r²SCAN, in our DFT code, with steps from PET-MAD (95 atoms): 1,679 s on 8 vCPUs (AMD EPYC 9755).", "tighter r²SCAN relaxations of the phases in our DFT code (95 atoms): 176 s on 8 vCPUs (AMD EPYC 9755).", "r²SCAN single points in our DFT code, with a search for lower electronic states (95 atoms): 594 s on 8 vCPUs (AMD EPYC 9755).", "the phases, bands and saddle relaxed again in PBEsol, in our DFT code, with steps from PET-MAD (95 atoms): 963 s on 8 vCPUs (AMD EPYC 9755).", "tighter PBEsol relaxations of the phases in our DFT code (95 atoms): 118 s on 8 vCPUs (AMD EPYC 9755).", "PBEsol single points in our DFT code, with a search for lower electronic states (95 atoms): 143 s on 8 vCPUs (AMD EPYC 9755).", "the phases, bands and saddle relaxed again in LDA, in our DFT code, with steps from PET-MAD (95 atoms): 1,418 s on 8 vCPUs (AMD EPYC 9755).", "tighter LDA relaxations of the phases in our DFT code (95 atoms): 133 s on 8 vCPUs (AMD EPYC 9755).", "LDA single points in our DFT code, with a search for lower electronic states (95 atoms): 140 s on 8 vCPUs (AMD EPYC 9755).", "HSE06 single points in our DFT code, with a search for lower electronic states (95 atoms): 56 s on one H100."]}